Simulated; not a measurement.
{"formula": "ThCl4", "space_group": "I4_1/a", "property": "Seebeck coefficient against doping and temperature", "of": {"carriers": "electrons"}, "method": {"name": "Boltzmann equation at a constant relaxation time, on r²SCAN's bands with spin–orbit coupling and without rVV10", "program": "The DFT code and BoltzTraP2 26.3.1", "known_error": "In our only tests with gaps over 1 eV in r²SCAN, on three oxides and TiCoSb, whose gaps reach 2.2 eV, it fell short of all 14 measured coefficients, typically by a third."}, "notes": ["BoltzTraP2 interpolated the bands from 81 k-points that symmetry leaves distinct, and misses further points near the edges by about 2 meV.", "Each mass is that of one parabolic band with as many electrons and the same conductivity or Seebeck coefficient.", "The values without an axis are for grains of all orientations side by side.", "While one sign of carrier conducts, the coefficient depends on how the relaxation time changes with energy, and not on its length. The second set of values has scattering in proportion to the density of states, which in doped crystals missed measurements by more, nearly always falling short, and sometimes had the wrong sign.", "Doping only moves the Fermi level in the static crystal's bands, which is crude at 10²¹ per cm³. Phonon drag and polarons are left out, and whether the crystal can be so doped or so heated isn't calculated.", "The remaining notes are on the crystal's structure and ground state.", "The gap of a halide in r²SCAN+rVV10 is typically 25 to 35% too narrow, by our tests."], "caution": "Some of these results are doubtful; see the notes after them.", "values": {"net_doping_per_cm3": [1e+18, 1e+19, 1e+20, 1e+21], "seebeck_coefficient_microvolt_per_K": {"300 K": [-825, -627, -428, -229], "600 K": [-888, -690, -491, -293], "900 K": [-913, -715, -516, -318]}, "seebeck_coefficient_with_scattering_by_density_of_states_microvolt_per_K": {"300 K": [-854, -655, -457, -258], "600 K": [-908, -710, -511, -313], "900 K": [-929, -730, -532, -333]}, "seebeck_coefficient_by_axis_microvolt_per_K": {"a": {"300 K": [-827, -629, -430, -229], "600 K": [-888, -689, -491, -293], "900 K": [-916, -718, -520, -321]}, "c": {"300 K": [-822, -624, -425, -228], "600 K": [-888, -690, -492, -294], "900 K": [-909, -710, -512, -313]}}, "conductivity_over_relaxation_time_1e18_per_ohm_m_s": {"300 K": [0.00053, 0.0053, 0.053, 0.49], "600 K": [0.00038, 0.0038, 0.038, 0.37], "900 K": [0.00032, 0.0032, 0.032, 0.31]}, "conductivity_over_relaxation_time_by_axis_1e18_per_ohm_m_s": {"a": {"300 K": [0.00047, 0.0047, 0.047, 0.44], "600 K": [0.00033, 0.0033, 0.033, 0.32], "900 K": [0.00028, 0.0028, 0.028, 0.28]}, "c": {"300 K": [0.00065, 0.0065, 0.065, 0.59], "600 K": [0.00046, 0.0046, 0.046, 0.45], "900 K": [0.00039, 0.0039, 0.039, 0.38]}}, "fermi_level_above_the_conduction_band_bottom_eV": {"300 K": [-0.22, -0.16, -0.1, -0.03], "600 K": [-0.46, -0.34, -0.22, -0.1], "900 K": [-0.72, -0.54, -0.36, -0.18]}, "conductivity_mass_in_electron_masses": {"300 K": [53, 53, 53, 57], "600 K": [75, 75, 75, 77], "900 K": [88, 88, 88, 90]}, "seebeck_mass_in_electron_masses": {"300 K": [13, 13, 13, 12], "600 K": [11, 11, 11, 10], "900 K": [8.6, 8.6, 8.6, 8.4]}, "highest_power_factor_over_relaxation_time_1e10_W_per_m_K2_s": {"300 K": 2.6, "600 K": 3.1, "900 K": 3.2}, "doping_at_that_power_factor_per_cm3": {"300 K": 1e+21, "600 K": 1e+21, "900 K": 1e+21}, "seebeck_coefficient_at_that_power_factor_microvolt_per_K": {"300 K": -229, "600 K": -293, "900 K": -318}, "gap_of_these_bands_eV": 4.08}, "structure": {"origin_choice": 2, "cell": {"a": 6.379, "c": 12.963}, "sites": [["Th", "4a", 0, 0.25, 0.125], ["Cl", "16f", 0.1624, 0.0266, 0.2981]], "relaxed_in": "r²SCAN+rVV10", "starting_structure": "a calculated one from the Materials Project"}, "ground_state": {"method": "r²SCAN+rVV10", "program": "dft", "energy_above_hull_meV_per_atom": 0, "magnetic_order": "none"}, "notes_on_the_results": {"notes": ["The electrons are so heavy that they may hop rather than move in bands, which the calculation assumes.", "The bands have a gap of 4.08 eV, against a gap of 4.17 eV without spin–orbit coupling. r²SCAN puts empty f bands too low and filled ones too high, so these results would be unreliable if the narrow f bands of Th lay near a band edge, which this calculation doesn't tell.", "Within 0.3 eV of their bottom, the conduction bands have minima at a point near k = (0.18, 0.46, 0) (one valley), at the zone-boundary point k = (0, 0, 1) (one valley, 0.04 eV higher), at the zone-boundary point k = (0.5, 0.5, 0) (2 valleys, 0.06 eV higher), at a point near k = (0.5, 0.22, 0) (4 valleys, 0.11 eV higher) and further off at other points. Here k is in the reciprocal axes of the conventional cell. Valleys with a barrier of under 15 meV between them count as one.", "The highest power factor is sought among the dopings of 10¹⁷ to 10²¹ per cm³ that give the coefficient the carriers' own sign, and leave the Fermi level within 0.5 eV of the gap. At 300, 600 and 900 K it is still rising at one of those limits."]}, "run_times": {"this_property": ["r²SCAN single point, 2 runs (10 atoms): 8 s (32 k-points) and 11 s (128 k-points) on 4 vCPUs (AMD EPYC).", "r²SCAN single point with band energies, 2 runs (10 atoms, 32 k-points): 10 s (bands at 13 k-points) and 11 s (bands at 50 k-points) on 4 vCPUs (AMD EPYC).", "r²SCAN+SOC single point with band energies, 3 runs (10 atoms, 32 k-points): from 6 s (bands at 27 k-points) to 29 s (bands at 66 k-points) on 16 vCPUs, summing to 45 s.", "BoltzTraP2, band interpolation and Boltzmann transport (10 atoms, 19 bands, 81 irreducible k-points): 9 s on 4 vCPUs (AMD EPYC).", "BoltzTraP2, band interpolation and search for valleys (10 atoms, 19 bands, 81 irreducible k-points): 3 s on 4 vCPUs (AMD EPYC).", "Together these used 15 vCPU-minutes."]}}